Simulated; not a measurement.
{"formula": "GdBe13", "space_group": "Fm-3c", "property": "altermagnetism and spin splitting", "method": {"name": "r²SCAN", "program": "dft", "known_error": "Its classing of a given order agreed with a second analysis for all 137 antiferromagnets in our tests, so it is as sure as the calculated order and structure."}, "notes": ["The remaining notes are on the crystal's structure and ground state.", "r²SCAN can choose the wrong magnetic order in a metal."], "structure": {"cell": {"a": 10.217}, "sites": [["Gd", "8a", 0.25, 0.25, 0.25], ["Be", "8b", 0, 0, 0], ["Be", "96i", 0, 0.1136, 0.1763]], "relaxed_in": "r²SCAN", "starting_structure": "a calculated one from the Materials Project"}, "values": {"is_altermagnet": false, "largest_spin_moment_within_a_sphere_μB": 7.09}, "ground_state": {"method": "r²SCAN", "program": "dft", "energy_above_hull_meV_per_atom": 0, "magnetic_order": "antiferromagnetic"}, "notes_on_the_results": {"notes": ["In the calculated order, spins are opposed in 1/3 of the Gd–Gd pairs at 5.11 Å and in 2/3 at 7.22 Å. The real crystal's pattern can be another.", "It isn't an altermagnet, since a translation takes one spin's atoms to the other's, which makes the two spins' bands the same at every k-point. None of the orders that were searched is one."]}}